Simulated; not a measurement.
{"formula": "YMg7", "space_group": "I4/mmm", "property": "Bader charges", "method": {"name": "r²SCAN, with Bader's analysis of the density", "program": "our DFT code", "known_error": "In our tests on over 100 crystals, our DFT code's and VASP's mean charges of an element differed by 0.01 e in the median, and by about 0.3 e at most, in perchlorates, where our DFT code's match a calculation with all the electrons."}, "notes": ["Sites are numbered by element in the order of the structure's list, and are given only where an element's atoms differ by 0.05 e or more.", "A Bader charge is not an oxidation state: in a salt it's usually smaller, and in an alloy it also counts how the atoms share the space.", "Our own script averages the atoms' charges, and gives any maximum of the density on a bond between two like atoms of a non-metal or metalloid to those atoms.", "Electrons between the atoms, as in an electride, count as an atom's unless the density has a maximum there."], "caution": "The crystal's structure or ground state is in some doubt; see the notes after the results.", "values": {"mean_charges_e": {"Y": 0.99, "Mg": -0.14}, "charges_of_unlike_sites_e": {"Mg1": 0.12, "Mg2": -0.07, "Mg3": -0.24}, "mean_basin_volumes_Å3": {"Y": 22.9, "Mg": 24.1}}, "structure": {"cell": {"a": 4.598, "c": 18.148}, "sites": [["Y", "2a", 0, 0, 0], ["Mg", "2b", 0, 0, 0.5], ["Mg", "4e", 0, 0, 0.2453], ["Mg", "8g", 0, 0.5, 0.1305]], "relaxed_in": "r²SCAN", "starting_structure": "a calculated one from the Alexandria database"}, "ground_state": {"method": "r²SCAN", "program": "our DFT code", "energy_above_hull_meV_per_atom": 10, "magnetic_order": "none"}, "notes_on_the_results": {"notes": ["The remaining notes are on the crystal's structure and ground state.", "Learned potentials relaxed some other structures of this formula and put them higher, and DFT didn't calculate them, so one may still be lower."]}, "run_times": {"this_property": ["Our DFT code, r²SCAN single point with Bader charges (8 atoms, 512 k-points): 18 s on 4 vCPUs (AMD EPYC)."]}}